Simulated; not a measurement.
{"formula": "HgHfSe2", "space_group": "R-3m", "property": "electric field gradients and quadrupole couplings", "method": {"name": "r²SCAN+rVV10", "program": "dft", "known_error": "These runs use's own PAW data, which differ from the ground state's."}, "notes": ["The gradients are for atoms at rest. Vzz is the tensor's principal value of largest size. A coupling is the size of eQVzz/h, for the isotope's tabulated quadrupole moment Q (Stone, IAEA, INDC(NDS)-0833, 2021).", "Spin–orbit coupling is left out, which can move the gradients at and beside Hg and Hf. In our tests it moved some heavy elements' by next to nothing, and Bi's in Bi₂Se₃ by over half.", "We haven't compared a gradient at Hg with measurement, so the known error doesn't cover it.", "The remaining notes are on the crystal's structure and ground state.", "Without spin–orbit coupling, a narrow gap in r²SCAN+rVV10 of a compound of Sb, Te, Hg or Tl can be too wide as well as too narrow."], "caution": "The crystal's structure or ground state is in some doubt; see the notes after the results.", "values": {"sites": {"Hg": {"Vzz_1e21_V_per_m2": 0.95, "asymmetry": 0.0, "Vzz_axis": "along c", "isotope": "201Hg", "quadrupole_coupling_size_MHz": 8.89, "highest_NQR_line_MHz": 4.44}, "Hf": {"Vzz_1e21_V_per_m2": -6.03, "asymmetry": 0.0, "isotope": "177Hf", "quadrupole_coupling_size_MHz": 492, "highest_NQR_line_MHz": 105}, "Se": {"Vzz_1e21_V_per_m2": 1.59, "asymmetry": 0.0}}}, "structure": {"cell": {"a": 3.715, "c": 26.867}, "sites": [["Hg", "3a", 0, 0, 0], ["Hf", "3b", 0, 0, 0.5], ["Se", "6c", 0, 0, 0.2255]], "relaxed_in": "r²SCAN+rVV10", "starting_structure": "a calculated one from the Alexandria database"}, "ground_state": {"method": "r²SCAN+rVV10", "program": "dft", "energy_above_hull_meV_per_atom": 45, "magnetic_order": "none"}, "notes_on_the_results": {"notes": ["The remaining notes are on the crystal's structure and ground state.", "The crystal's relaxation began in space group C2/m with 4 atoms in the primitive cell, and ended within 0.03 Å of the higher symmetry of space group R-3m.", "The crystal's strongest bonds, judged by their lengths, formed layers before its relaxation, and now form a three-dimensional network."]}, "run_times": {"this_property": ["r²SCAN+rVV10 single point with electric field gradients (4 atoms, 351 k-points): 29 s on 4 vCPUs (Intel Xeon)."]}}